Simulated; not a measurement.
{"formula": "YPd2Al2", "space_group": "I4/mmm", "property": "optical response and colour of a metal", "method": {"name": "r²SCAN", "program": "dft", "known_error": "In our tests on 21 metals, its reflectance near 633 nm missed the measured one by 4 percentage points in the median, but by 19 to 28 in copper, TiN and AuAl₂, and in an earlier test by 38 in VN."}, "notes": ["The spectrum is that of independent particles, without local fields or spin–orbit coupling. The free electrons' damping isn't calculated, but taken as 0.1 eV. The transitions between bands are smeared by 0.1 eV, and their lifetimes, which would smooth peaks and dips, are left out.", "A reflectance is a flat surface's at normal incidence, and the colour is that of its mirror reflection in daylight. They and ε are means over polarisations. The film is free-standing and has that mean ε, and the sunlight is AM1.5G. The sphere is far smaller than the wavelength, and a value for a range is a mean over photon energy. The dip is the lowest clear local minimum from 390 to 750 nm, and its place is only rough.", "The lowest plasmon is taken as the first energy at which ε₁ rises through zero with an ε₂ under 2, or under 5 if that zero is sharp. The strongest peak of energy loss can lie far higher. Over 8 eV ε₁ often grazes zero, so the plasmon can be many eV wide, and another zero could have counted. Its energy hasn't been tested against measurement."], "structure": {"cell": {"a": 4.064, "c": 11.216}, "sites": [["Y", "2a", 0, 0, 0], ["Pd", "4e", 0, 0, 0.3811], ["Al", "4d", 0, 0.5, 0.25]], "relaxed_in": "r²SCAN", "starting_structure": "a calculated one from the Open Quantum Materials Database"}, "values": {"unscreened_plasma_energy_of_free_electrons_eV": 6.3, "least_unscreened_plasma_energy_over_polarisations_eV": 4.71, "polarisation_of_plasmon_and_onset": "across c", "lowest_plasmon_eV": 14.03, "interband_onset_eV": null, "reflectance_percent": {"450 nm": 41, "550 nm": 71, "633 nm": 79, "650 nm": 80}, "permittivity_at_633_nm": {"ε1": -13, "ε2": 7.4}, "dip_in_reflectance": {"wavelength_nm": 390, "reflectance_percent": 34}, "interband_ε2": {"0.5 eV": 78, "0.75 eV": 47, "1 eV": 32, "1.25 eV": 25, "1.5 eV": 16, "2 eV": 6.6, "3 eV": 6.5, "5 eV": 6.8}, "plasmonic_quality_−ε1/ε2_at_633_nm": 1.8, "colour_CIELAB": {"L*": 87, "a*": -2, "b*": 26, "C*": 26}, "sunlight_absorbed_by_an_opaque_piece_percent": 27, "daylight_through_a_10_nm_film_percent": 48, "width_of_hyperbolic_range_eV": 0.0, "absorption_of_a_small_sphere_in_water_um2_per_um3": {"400 to 700 nm": 33, "700 to 1350 nm": 2.8}, "mean_interband_ε2_from_800_to_2500_nm": 38}, "ground_state": {"method": "r²SCAN", "program": "dft", "energy_above_hull_meV_per_atom": 62, "magnetic_order": "none"}, "notes_on_the_results": {"notes": ["The free electrons' plasma energy is 6.30 eV (7.0 across c and 4.7 along c). The plasmon is given for light polarised across c, where the crystal conducts best. That polarisation's ε₁ first rises through zero at 2.96 eV, but with an ε₂ of 5.5 that is too damped to count as a plasmon. The lowest zero that is sharp, or has little loss, is the plasmon at 14.03 eV.", "Up to 8 eV, the mean ε₂ of the transitions between bands has a local peak of 9.5 at 3.4 eV. For light polarised across c, the ε₂ of the transitions between bands is already over 1 at 0.3 eV, the lowest energy that is looked at, so no onset is given. A clear window, in which it stays under 1 just above the plasmon, is looked for only where the plasmon lies under 5 eV.", "At 633 nm, depending on the polarisation, it reflects 80% across c and 76% along c, a contrast of 3 points by the unrounded values.", "Between 0.5 and 5 eV, a small sphere of it in water absorbs with its most prominent peak at 2.58 eV, where its cross-section for each volume is 56 μm² per μm³ and ε is −3.8 + 4.3i for the polarisation that absorbs most. By 5 eV that cross-section has risen further, to 72. The sphere's plasmon needs ε₁ near −3.5 and a small ε₂.", "From 4.34 eV to 4.89 eV, ε₁ is negative for one polarisation and positive for another, and that is the widest of several such stretches. But to count as hyperbolic it has to be larger in size than ε₂ in both, and no such range is 0.05 eV wide. Within that stretch it comes nearest at 4.64 eV, where ε is 0.40 + 6.9i across c and −2.9 + 6.6i along c.", "The remaining notes are on the crystal's structure and ground state.", "Another structure of this formula, one built by analogy in space group P4/nmm, lies 29 meV per atom below the crystal."]}, "run_times": {"this_property": ["r²SCAN single point with independent-particle optics (5 atoms, 800 k-points, 400-point k-mesh for the optics, 72 bands, k·p interpolation between the k-points): 26 s on 4 vCPUs (Intel Xeon)."]}}